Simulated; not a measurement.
{"formula": "AlTiTaO6", "space_group": "P-31c", "property": "orbital make-up of the electronic states", "method": {"name": "r²SCAN, with Löwdin's projections of the states", "program": "our DFT code", "known_error": "In our tests on 61 crystals, our DFT code and VASP agreed within 0.05 eV on a centre and 1 point on a share nine times in ten, but another choice of orbitals often changes a share by 10 to 60% of itself, and typically moves a centre by 0.1 eV, or by 0.3 for an early metal's d and 0.7 for a metal's p."}, "notes": ["Our DFT code projects the states on free atoms' orbitals, made orthogonal by Löwdin's method, and our own script averages over energy, so counts and shares are approximate.", "A shell's centre is the mean energy of the middle 80% of its filled states, over all its element's atoms, and its marks are the means around their 10% and 90% points. Its count includes its share of the bonds, so a formally empty shell has one too.", "What a shell has below the lowest energy that is counted, as in the 2s bands of N, O and F, is left out, so its count can be short.", "Energies are from the valence-band top, and states are counted down to −12 eV. A shell may have gaps between its marks, so its centre is a mean and needn't be a level. Weight in a distant band can pull a mark far out, and the centre too.", "The shares of the highest filled and the lowest empty state are means over any states that are degenerate with them. Those within 0.3 eV can differ, since a flatter band nearby can outweigh that state.", "The rest of the states lies in shells that aren't named, such as most elements' outer s, or in no orbital, as between the atoms. Most metals' empty p shells aren't projected on, so their neighbours' counts and shares take in part of that weight.", "These states are calculated without spin–orbit coupling, which would split Ta 5d.", "The remaining notes are on the crystal's structure and ground state.", "The gap in r²SCAN is typically 20 to 30% too narrow, by our tests."], "values": {"filled_shells": {"Al 3p": {"electrons_per_atom": 0.6, "centre_eV": -4.29, "lower_mark_eV": -5.6, "upper_mark_eV": -2.1}, "Ti 3d": {"electrons_per_atom": 1.9, "centre_eV": -3.53, "lower_mark_eV": -5.5, "upper_mark_eV": -1.2}, "Ta 5d": {"electrons_per_atom": 2.2, "centre_eV": -4.02, "lower_mark_eV": -5.7, "upper_mark_eV": -1.4}, "O 2p": {"electrons_per_atom": 5.0, "centre_eV": -2.7, "lower_mark_eV": -5.2, "upper_mark_eV": -0.7}}, "shares_within_0.3_eV_of_the_valence_band_top_percent": {"O 2p": 96, "Ta 5d": 1, "Ti 3d": 1, "the rest": 1}, "shares_within_0.3_eV_of_the_conduction_band_bottom_percent": {"Ti 3d": 69, "Ta 5d": 22, "O 2p": 7, "the rest": 3}, "shares_of_the_highest_filled_state_percent": {"O 2p": 99, "the rest": 1}, "shares_of_the_lowest_empty_state_percent": {"Ti 3d": 64, "Ta 5d": 26, "O 2p": 5, "the rest": 5}}, "structure": {"cell": {"a": 4.872, "c": 8.792}, "sites": [["Al", "2c", "1/3", "2/3", 0.25], ["Ti", "2d", "2/3", "1/3", 0.25], ["Ta", "2b", 0, 0, 0], ["O", "12i", 0.008, 0.3393, 0.1312]], "relaxed_in": "r²SCAN", "starting_structure": "a calculated one from the Alexandria database"}, "ground_state": {"method": "r²SCAN", "program": "our DFT code", "energy_above_hull_meV_per_atom": 52, "magnetic_order": "none"}, "notes_on_the_results": {"notes": ["The remaining notes are on the crystal's structure and ground state.", "Another structure of this formula, one from the Materials Project in space group P4_2nm, lies 27 meV per atom below the crystal."]}, "run_times": {"this_property": ["Our DFT code, r²SCAN single point with density of states (18 atoms, 108 k-points, 1,183-point k-mesh for the density of states): 14 s on 16 vCPUs (AMD EPYC)."]}}